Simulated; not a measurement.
{"formula": "LaMgAuZn2", "space_group": "Imm2", "property": "plasma frequency and Fermi velocity", "method": {"name": "r²SCAN", "program": "The DFT code and BoltzTraP2 26.3.1", "known_error": "In our tests on 28 metals, its plasma frequencies missed the measured ones by 13% in the median and were mostly too high, most of all in the magnets Fe and FeSn, at 1.7 and 2.6 times the measured."}, "notes": ["BoltzTraP2 interpolated the bands from 306 irreducible k-points. The sums over the Fermi surface are at 300 K, without spin–orbit coupling. The plasma frequency is Drude's, unscreened. All electrons are taken to have one mean free path λ, which isn't calculated. Correlations that make electrons heavier are left out."], "structure": {"cell": {"a": 4.134, "b": 4.24, "c": 12.175}, "sites": [["La", "2a", 0, 0, 0], ["Mg", "2b", 0, 0.5, 0.2496], ["Au", "2a", 0, 0, 0.6058], ["Zn", "2a", 0, 0, 0.388], ["Zn", "2b", 0, 0.5, 0.7537]], "relaxed_in": "r²SCAN", "starting_structure": "a calculated one from the Alexandria database"}, "values": {"plasma_frequency_eV": 5.2, "rms_fermi_velocity_1e5_m_per_s": 6.26, "resistivity_times_mean_free_path_1e-16_ohm_m2": 11.9, "lowest_plasma_frequency_eV": 4.36, "highest_plasma_frequency_eV": 5.64, "resistivity_times_mean_free_path_along_best_axis_1e-16_ohm_m2": 10.0, "resistivity_times_mean_free_path_along_worst_axis_1e-16_ohm_m2": 18.2}, "ground_state": {"method": "r²SCAN", "program": "dft", "energy_above_hull_meV_per_atom": 46, "magnetic_order": "none"}, "notes_on_the_results": {"notes": ["The plasma frequency is 5.64 eV along a, 5.49 along b and 4.36 along c, with a root mean square of 5.20. On their own k-mesh, these sums have 0.56 states per eV and atom at the Fermi level.", "The resistivity times λ is 10.0 × 10⁻¹⁶ Ω m² along a, 10.3 along b and 18.2 along c, with a harmonic mean of 11.9."]}, "run_times": {"this_property": ["r²SCAN single point with band energies, 3 runs (5 atoms, 400 k-points): from 16 s (bands at 130 k-points) to 24 s (bands at 320 k-points) on 4 vCPUs (AMD EPYC), summing to 61 s.", "BoltzTraP2, band interpolation and Boltzmann transport, 2 runs (5 atoms, 5 bands): 6 s (130 irreducible k-points) and 7 s (306 irreducible k-points) on 4 vCPUs (AMD EPYC).", "Together these used 4.9 vCPU-minutes."]}}